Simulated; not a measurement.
{"material": "amorphous SiO₂/largely crystalline HfO₂ with an oxide layer of 75% Y and 25% Mo", "family": "dipole layers between amorphous silica and largely crystalline hafnia", "design": {"dopant": "Y", "codopant": "Mo", "share": 25}, "added_cations_1e14_per_cm2": {"Mo": 1.81, "Y": 5.44}, "method": "Learned potentials made this structure. NEP89 quenched the two films, and PET-MAD relaxed them, and then, with every mass set to 25 u, melted the middle of the stack at 5000 K, held it at 3200 K for 4.5 ps, cooled it to 1400 K in 9 ps and then to 100 K, and relaxed it. r²SCAN at 500 eV (PAW, Γ point, dipole correction) then relaxed it for up to 12 steps, towards 0.12 eV/Å. Atoms tagged 0 stayed where the potentials put them, and those tagged 2 moved as one body. The undoped stacks' and crystalline oxides' values were calculated beforehand in the DFT code, with the same PAW files. A threshold shift is the vacuum step of a blank, which is the same stack with a layer of HfO₂, less this stack's.", "check_against_measurements": "This method missed its check: for six elements, differences between mean shifts were 0.32 V off, where 0.25 was allowed and predicting no change gives 0.44. That supports a large change's direction, and not its size. The other quantities are unchecked. No measured shift was compared for Mo. Measured with Y alone, in other stacks: −0.14 V for 0.1 nm of its oxide, and −0.22 V for 0.7 nm (Zheng et al., IEEE Transactions on Electron Devices, 2022).", "limits": "There is no silicon channel, gate metal or fixed charge, and the layer was put at the interface by hand. The potentials have no explicit long-range electrostatics. PET-MAD's energies favour large dipoles more than r²SCAN's do, so it probably exaggerates differences between layers. The slab's free faces can set its gap. The melt's height is fixed by an assumed volume for each oxide, which the added thickness mostly repeats.", "note": "This is one small glass. Its step scatters from glass to glass by 0.6 to 1.2 V, depending on the layer, so only the mean of many is a prediction. A state's shares are as the DFT code divides it among the atoms, and another division would give other shares.", "zero_of_the_shifts": "The blank only adds HfO₂ to HfO₂, which should shift nothing, yet its vacuum step lies 0.26 ± 0.05 V from that of the stack with no layer, for an unknown cause. So the zero of these shifts is unsure by about that much, and those from the blank were mostly more negative than the measured ones.", "threshold_shift_of_all_cells_V": {"mean": -0.419, "standard_error": 0.08, "cells": 128, "mean_from_the_stack_with_no_layer": -0.154}, "r2SCAN": {"vacuum_step_hafnia_less_silica_eV": -0.627, "slab_gap_eV": 1.687, "highest_filled_state_shares": {"O": 0.95, "Si": 0.0, "Hf": 0.05, "Y": 0.0, "Mo": 0.0}, "lowest_empty_state_shares": {"O": 0.4, "Si": 0.01, "Hf": 0.01, "Y": 0.02, "Mo": 0.56}, "threshold_shift_V": -0.712, "largest_force_left_eV_per_angstrom": 0.076, "dopants": {"Mo": {"effective_coordination_number": 4.05, "oxygen_bond_angstrom": 1.802, "share_of_its_oxygens_on_Si": 0.22, "share_of_its_oxygens_on_Hf": 0.44}, "Y": {"effective_coordination_number": 5.51, "oxygen_bond_angstrom": 2.287, "share_of_its_oxygens_on_Si": 0.42, "share_of_its_oxygens_on_Hf": 0.61}}, "Si_O_Si_bridges": 40, "oxygens_on_one_Si": 16, "O_O_bonds": 0}, "structure_from_the_learned_potentials": {"cell_angstrom": [10.5, 10.5, 30.0], "elements": "O Si O O O O Si O O O Si O O O Si O O Si O Si O Si O O O Si O Si Si O Si Si O O O O Si O O O O O Si O O O O O Si Si Si Si O O O O O O O O Si O O Si Si Si O O Si O Si O Hf O O O Hf Hf Hf O O O Hf Hf O O O Hf Hf O O Hf O O O O Hf O O Hf Hf Hf O O O O O O Hf O Hf O O O O O Hf O Hf Hf O Hf O Hf O O O O O O Hf O Hf O O O O O Hf Hf O O O O O Y O O Y Mo O Y O Y O O O O O O O Mo O Y O Y O", "tags": "10101111011001011011101010001011110111000010000100101010010000010110110022222221112212211212111112211222112221112121212121212121221122121211121111111111111111111111111", "positions_angstrom": [[4.546, 2.34, 18.44], [9.276, 6.598, 8.889], [1.061, 10.3, 10.027], [2.996, 5.014, 5.172], [6.789, 1.394, 11.233], [8.281, 4.958, 12.525], [8.908, 4.742, 11.049], [0.186, 0.11, 12.513], [1.563, 6.036, 6.903], [8.588, 6.132, 10.272], [8.667, 0.872, 15.146], [9.256, 2.443, 7.456], [2.486, 1.594, 8.896], [6.166, 3.046, 13.198], [8.118, 1.306, 7.345], [9.251, 0.959, 10.444], [6.338, 5.59, 13.996], [5.619, 5.34, 8.443], [2.463, 1.188, 13.815], [2.608, 0.248, 9.827], [8.249, 3.408, 10.364], [3.418, 9.474, 7.426], [4.152, 5.219, 12.423], [8.483, 7.932, 8.37], [8.913, 8.574, 17.885], [4.455, 5.193, 5.875], [5.246, 6.572, 5.512], [1.819, 4.564, 6.239], [5.624, 2.069, 12.079], [4.248, 5.209, 7.533], [3.443, 0.344, 12.915], [1.092, 3.647, 10.304], [4.572, 2.882, 11.172], [0.018, 4.603, 11.073], [0.328, 7.123, 8.835], [5.006, 0.87, 12.988], [0.222, 0.754, 11.064], [0.97, 2.225, 11.084], [0.644, 3.569, 8.744], [4.739, 2.2, 7.589], [10.146, 8.079, 6.461], [4.772, 8.794, 6.85], [3.235, 8.319, 14.694], [6.522, 4.073, 7.924], [7.016, 1.912, 6.311], [3.622, 9.763, 9.029], [6.17, 6.789, 7.971], [1.206, 4.57, 14.868], [5.922, 2.996, 6.833], [5.887, 7.631, 6.597], [7.923, 1.804, 10.176], [8.675, 8.676, 6.945], [4.974, 4.866, 17.891], [8.685, 10.321, 6.994], [3.192, 0.332, 11.332], [0.257, 4.085, 6.136], [2.465, 3.141, 6.76], [8.862, 7.838, 15.312], [2.119, 8.528, 7.279], [7.323, 1.287, 8.76], [10.026, 3.853, 7.59], [3.101, 0.407, 6.693], [5.366, 3.873, 5.573], [8.066, 7.805, 16.758], [0.922, 7.451, 7.342], [4.694, 5.531, 13.915], [4.252, 4.472, 15.052], [9.201, 5.213, 7.99], [4.087, 4.427, 10.995], [5.13, 5.191, 9.988], [3.167, 1.871, 7.441], [7.318, 8.254, 6.107], [9.794, 2.455, 23.299], [8.439, 9.459, 24.759], [3.188, 5.954, 24.769], [8.438, 5.954, 24.76], [9.806, 5.954, 23.292], [7.137, 4.202, 24.398], [9.806, 9.456, 23.29], [8.737, 5.381, 14.954], [9.009, 2.383, 14.547], [9.375, 0.659, 18.837], [1.892, 7.704, 24.399], [7.144, 7.705, 24.39], [9.934, 5.714, 21.155], [8.38, 0.719, 22.809], [5.989, 2.457, 24.827], [7.627, 3.809, 14.165], [8.636, 0.779, 20.752], [3.13, 4.197, 22.818], [7.318, 8.894, 19.846], [1.884, 0.707, 24.406], [9.208, 4.505, 19.082], [4.749, 9.379, 21.164], [7.464, 6.378, 20.564], [6.866, 0.929, 19.874], [5.992, 7.7, 20.74], [0.736, 2.455, 24.828], [5.659, 4.202, 23.014], [4.956, 3.266, 16.598], [0.682, 4.974, 19.663], [4.554, 5.955, 23.296], [0.41, 4.202, 23.016], [5.998, 5.96, 24.819], [6.899, 3.568, 16.069], [7.667, 0.77, 16.433], [3.143, 7.707, 22.814], [5.658, 0.709, 23.014], [4.542, 2.456, 23.305], [1.131, 3.044, 19.479], [0.589, 1.624, 18.278], [2.758, 5.196, 19.843], [6.0, 9.453, 24.82], [1.117, 7.156, 19.828], [5.669, 7.706, 23.002], [4.775, 1.291, 15.922], [7.137, 0.708, 24.398], [9.189, 7.456, 12.744], [4.554, 9.456, 23.298], [7.398, 10.203, 18.195], [3.18, 2.458, 24.787], [2.987, 7.094, 20.476], [8.381, 4.196, 22.81], [8.142, 4.444, 20.759], [0.747, 5.958, 24.823], [9.695, 9.594, 21.18], [3.188, 9.458, 24.77], [4.413, 2.386, 21.085], [0.41, 0.709, 23.015], [3.129, 0.718, 22.82], [4.548, 3.95, 19.767], [5.367, 10.256, 18.259], [1.886, 4.202, 24.405], [8.431, 2.457, 24.778], [6.686, 8.72, 16.614], [0.421, 7.706, 23.006], [2.701, 3.508, 16.891], [8.394, 7.707, 22.805], [4.684, 0.658, 20.089], [3.644, 0.243, 17.24], [2.943, 0.269, 19.149], [0.746, 9.452, 24.822], [7.454, 6.374, 17.17], [4.506, 7.578, 19.203], [7.925, 10.492, 14.02], [9.31, 7.759, 20.163], [10.295, 2.758, 16.921], [1.816, 0.958, 16.795], [5.978, 10.102, 14.806], [8.012, 6.799, 13.83], [2.92, 6.436, 16.624], [0.956, 2.078, 15.031], [3.829, 9.377, 13.571], [5.073, 6.943, 17.198], [9.282, 2.579, 21.146], [2.563, 4.332, 10.458], [10.147, 0.264, 15.391], [6.782, 8.044, 13.813], [4.19, 7.002, 14.436], [0.541, 5.366, 17.559], [6.459, 3.873, 20.049], [1.916, 5.006, 16.41], [1.671, 8.209, 14.551], [8.773, 4.45, 17.027], [3.864, 8.978, 16.1], [10.328, 9.112, 13.942], [4.68, 6.071, 21.207]]}, "structure_after_r2SCAN": {"cell_angstrom": [10.5, 10.5, 30.0], "elements": "O Si O O O O Si O O O Si O O O Si O O Si O Si O Si O O O Si O Si Si O Si Si O O O O Si O O O O O Si O O O O O Si Si Si Si O O O O O O O O Si O O Si Si Si O O Si O Si O Hf O O O Hf Hf Hf O O O Hf Hf O O O Hf Hf O O Hf O O O O Hf O O Hf Hf Hf O O O O O O Hf O Hf O O O O O Hf O Hf Hf O Hf O Hf O O O O O O Hf O Hf O O O O O Hf Hf O O O O O Y O O Y Mo O Y O Y O O O O O O O Mo O Y O Y O", "tags": "10101111011001011011101010001011110111000010000100101010010000010110110022222221112212211212111112211222112221112121212121212121221122121211121111111111111111111111111", "positions_angstrom": [[4.651, 2.575, 18.552], [9.276, 6.598, 8.889], [1.073, 10.285, 9.996], [2.996, 5.014, 5.172], [6.774, 1.364, 11.226], [8.353, 5.003, 12.574], [8.918, 4.742, 11.088], [0.184, 0.044, 12.461], [1.563, 6.036, 6.903], [8.604, 6.122, 10.274], [8.716, 1.036, 15.209], [9.256, 2.443, 7.456], [2.486, 1.594, 8.896], [6.302, 3.046, 13.203], [8.118, 1.306, 7.345], [9.248, 0.946, 10.416], [6.342, 5.677, 13.961], [5.619, 5.34, 8.443], [2.427, 1.298, 13.799], [2.616, 0.252, 9.835], [8.239, 3.401, 10.409], [3.418, 9.474, 7.426], [4.153, 5.248, 12.422], [8.483, 7.932, 8.37], [8.962, 8.733, 17.993], [4.455, 5.193, 5.875], [5.246, 6.572, 5.512], [1.819, 4.564, 6.239], [5.67, 2.097, 12.109], [4.248, 5.209, 7.533], [3.42, 0.43, 12.935], [1.095, 3.63, 10.308], [4.618, 2.918, 11.209], [0.029, 4.586, 11.084], [0.328, 7.123, 8.835], [4.984, 0.956, 13.038], [0.217, 0.725, 11.036], [0.961, 2.198, 11.059], [0.644, 3.569, 8.744], [4.739, 2.2, 7.589], [10.146, 8.079, 6.461], [4.772, 8.794, 6.85], [3.255, 8.394, 14.735], [6.522, 4.073, 7.924], [7.016, 1.912, 6.311], [3.622, 9.763, 9.029], [6.17, 6.789, 7.971], [1.222, 4.728, 14.89], [5.922, 2.996, 6.833], [5.887, 7.631, 6.597], [7.918, 1.797, 10.188], [8.675, 8.676, 6.945], [4.976, 5.048, 17.918], [8.685, 10.321, 6.994], [3.196, 0.359, 11.34], [0.257, 4.085, 6.136], [2.465, 3.141, 6.76], [8.896, 7.971, 15.408], [2.119, 8.528, 7.279], [7.323, 1.287, 8.76], [10.026, 3.853, 7.59], [3.101, 0.407, 6.693], [5.366, 3.873, 5.573], [8.116, 7.97, 16.86], [0.922, 7.451, 7.342], [4.696, 5.612, 13.908], [4.277, 4.555, 15.051], [9.201, 5.213, 7.99], [4.094, 4.442, 11.01], [5.12, 5.203, 9.98], [3.167, 1.871, 7.441], [7.318, 8.254, 6.107], [9.97, 2.714, 23.353], [8.615, 9.718, 24.813], [3.364, 6.214, 24.823], [8.614, 6.214, 24.815], [9.982, 6.213, 23.346], [7.313, 4.462, 24.452], [9.982, 9.716, 23.344], [8.716, 5.537, 15.027], [9.069, 2.563, 14.657], [9.486, 0.863, 18.917], [2.068, 7.964, 24.453], [7.32, 7.965, 24.444], [10.102, 5.958, 21.198], [8.556, 0.978, 22.863], [6.165, 2.716, 24.881], [7.648, 3.926, 14.225], [8.706, 0.996, 20.811], [3.306, 4.457, 22.872], [7.507, 9.244, 20.042], [2.06, 0.966, 24.46], [9.342, 4.76, 19.129], [4.856, 9.618, 21.201], [7.637, 6.664, 20.618], [6.931, 1.202, 19.895], [6.158, 7.964, 20.808], [0.912, 2.714, 24.882], [5.835, 4.462, 23.068], [4.976, 3.412, 16.683], [0.836, 5.238, 19.697], [4.73, 6.215, 23.35], [0.586, 4.462, 23.07], [6.174, 6.22, 24.873], [6.91, 3.717, 16.132], [7.761, 0.963, 16.529], [3.319, 7.967, 22.869], [5.834, 0.968, 23.068], [4.718, 2.716, 23.36], [1.273, 3.304, 19.522], [0.736, 1.797, 18.421], [2.892, 5.46, 19.968], [6.176, 9.713, 24.874], [1.287, 7.424, 19.863], [5.845, 7.966, 23.056], [4.769, 1.411, 16.018], [7.313, 0.967, 24.452], [9.138, 7.604, 12.822], [4.73, 9.716, 23.352], [7.465, 10.419, 18.28], [3.356, 2.717, 24.841], [3.144, 7.379, 20.562], [8.557, 4.456, 22.864], [8.291, 4.701, 20.812], [0.923, 6.218, 24.877], [9.882, 9.878, 21.249], [3.364, 9.718, 24.824], [4.585, 2.652, 21.154], [0.586, 0.969, 23.069], [3.305, 0.978, 22.874], [4.674, 4.215, 19.855], [5.418, 10.452, 18.329], [2.062, 4.462, 24.459], [8.607, 2.716, 24.832], [6.753, 8.908, 16.731], [0.597, 7.965, 23.06], [2.722, 3.611, 16.878], [8.57, 7.967, 22.859], [4.769, 0.927, 20.136], [3.674, 0.312, 17.31], [2.984, 0.526, 19.206], [0.922, 9.712, 24.876], [7.501, 6.53, 17.239], [4.659, 7.802, 19.24], [7.909, 10.694, 14.098], [9.486, 8.036, 20.263], [10.396, 2.903, 17.04], [1.862, 1.065, 16.867], [5.986, 10.243, 14.889], [7.993, 6.922, 13.922], [3.015, 6.569, 16.601], [1.035, 2.224, 15.156], [3.791, 9.481, 13.618], [5.154, 7.104, 17.253], [9.372, 2.804, 21.172], [2.573, 4.304, 10.465], [10.195, 0.407, 15.385], [6.764, 8.163, 14.03], [4.174, 7.089, 14.359], [0.66, 5.557, 17.579], [6.599, 4.203, 20.053], [1.987, 5.152, 16.405], [1.684, 8.284, 14.666], [8.833, 4.551, 17.111], [3.941, 9.057, 16.125], [10.359, 9.193, 14.022], [4.847, 6.34, 21.261]]}, "run_times": ["melt and quench of 2 cells with the learned potential PET-MAD, 64 runs (167 atoms): 3,238 to 5,527 s each on 4 vCPUs (AMD EPYC, Intel Xeon).", "r²SCAN relaxation, 128 runs (167 atoms): 131 to 953 s each on 16 vCPUs (AMD EPYC, Intel Xeon).", "HSE06 single point, 4 runs (167 atoms): 482 to 805 s each on 16 vCPUs (AMD EPYC, Intel Xeon)."]}